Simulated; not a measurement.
{"formula": "Fe3Co5", "space_group": "R-3m", "property": "magnetocrystalline anisotropy and orbital moments", "method": {"name": "r²SCAN with spin–orbit coupling, in the projected form, by second variation, summed by tetrahedra", "program": "dft", "known_error": "On 20 ferromagnetic metals in our tests, given their measured structures and orders, it had the measured easy direction for 16 and the anisotropy constant within a factor of two for 10, but another order can reverse its sign. r²SCAN has no unique form for spins that can tilt. On 60 random magnets with small cells, in the DFT code but with smearing, older PAW data and coarser k-meshes, the spin–orbit part in its multicollinear form, which we trust less, differed from the projected form's by a median of 21%, and had the other sign for 6. In the projected form, second variation came within 10% of self-consistent runs for 56 of the 58 of those that had both."}, "notes": ["The anisotropy is for 0 K, and includes the dipolar energy. We haven't tested the orbital moments against measurements.", "An element's sites are numbered as they come in the structure.", "The remaining notes are on the crystal's structure and ground state.", "r²SCAN puts the magnetic metals Cr, Fe and Co too low in energy beside many of their compounds, so one that has been made can seem unstable, most of all where that element is among its competing phases.", "r²SCAN can give a metal moments that are too large, or that the real one lacks, and can choose the wrong order."], "values": {"anisotropy_constant_MJ_per_m3": -0.59, "anisotropy_energy_meV_per_magnetic_atom": -0.041, "easy_plane_at_right_angles_to": "c", "direction_is_clear_of_the_k_point_error": true, "field_that_turns_it_out_of_the_plane_T": 0.63, "spin_magnetisation_T": 2.33, "orbital_moments_μB": {"spins along c": {"Fe1": 0.052, "Fe2": 0.053, "Co1": 0.096, "Co2": 0.064, "Co3": 0.064}, "spins along a": {"Fe1": 0.054, "Fe2": 0.054, "Co1": 0.104, "Co2": 0.068, "Co3": 0.064}}}, "structure": {"cell": {"a": 3.997, "c": 19.585}, "sites": [["Fe", "3a", 0, 0, 0], ["Fe", "6c", 0, 0, 0.2496], ["Co", "3b", 0, 0, 0.5], ["Co", "6c", 0, 0, 0.1248], ["Co", "6c", 0, 0, 0.3751]], "relaxed_in": "r²SCAN", "starting_structure": "a calculated one from the Alexandria database"}, "ground_state": {"method": "r²SCAN", "program": "dft", "energy_above_hull_meV_per_atom": 19, "magnetic_order": "ferromagnetic"}, "notes_on_the_results": {"notes": ["Spin–orbit coupling is added to the collinear state by second variation. In r²SCAN the spin moments within atomic spheres are Fe1 3.06, Fe2 3.00, Co1 2.07, Co2 1.99, Co3 1.95 μB. The magnetic atoms are taken to be those of Fe1, Fe2, Co1, Co2 and Co3.", "The spins lie in the plane at right angles to c. Along c they cost 0.041 meV per magnetic atom more, so K = −0.59 MJ/m³, to within about 0.04 from the k-points and how they are summed.", "In meV per magnetic atom, the energy along a less that along c is made of −0.0349 from spin–orbit coupling in second variation with smearing, −0.0062 from removing the smearing and −0.0002 from the dipolar fields between the atoms (without a sample's shape). Half the change in each element's spin–orbit energy is Fe −0.0080, Co −0.0266. That splits what two elements cause together equally between them, and would add up to the first part if second order were exact.", "Orbital moments are means over a site's atoms, projected on orthogonalised (Löwdin) atomic orbitals, in second variation, and positive where parallel to the atom's spin.", "As a magnet it has no easy axis, and so no magnetic hardness.", "The dipolar part is summed over the spin density of the run without spin–orbit coupling. It leaves out each atom's field on itself, taking an atom to be all the points that lie nearest to it.", "In its projected form, r²SCAN sees the spin density only along the direction that is being tested, so a tilt of the spins away from that direction has no exchange field.", "The finest k-mesh has 4,000 points. The directions' energies are summed on it by tetrahedra, which have no smearing but converge more slowly with the k-mesh. The density, the spin and orbital moments and the elements' shares have a Gaussian smearing of 0.1 eV. The PAW data and the cutoff, of 561 eV, are the defaults of the DFT code."]}, "run_times": {"this_property": ["r²SCAN single point (8 atoms, 500 k-points, spin-polarised): 16 s on 4 vCPUs (Intel Xeon).", "NumPy and SciPy, dipolar sum over the spin density: 3 s on 4 vCPUs (Intel Xeon).", "r²SCAN single point with force-theorem magnetic anisotropy, continued from the converged state (8 atoms, 500 k-points, 4,000-point k-mesh for the non-self-consistent bands, spin-polarised): 2.3 min on 4 vCPUs (Intel Xeon).", "Together these used 11 vCPU-minutes."]}}